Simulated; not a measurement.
{"series": "Core levels after a step on amorphous Ta₂O₅ with 4.7 OH per nm²: Ti(NMe₂)₄ loses one NMe₂ after another, the first as it arrives from the gas", "what_changes": "the number of ligands already lost", "about": "These values are gathered from the members' own records, and the series may have further members that aren't given here. A pair of members is compared in the methods that have both. The methods disagree on it if two put it in opposite orders, each by more than any stated margin, and it's otherwise too close to tell if one is within that margin. Signs are counted likewise. A percentage is null where the mean size is within the margin. Agreement between methods doesn't show that they're right.", "quantities": [{"quantity": "Ti 2p3/2 binding energy from the clean face's vacuum level, in eV", "methods_and_checks": ["Plane-wave PAW DFT in VASP 6.6.1, as the difference of total energies with and without a core hole, corrected on a surface for the hole's periodic images. Each functional takes the same structure, which r²SCAN+rVV10 in our DFT code relaxed, mostly from a learned potential's proposal. Each element's binding energies are tied to one measured line, so the functionals' agreement on their size shows little, and it's their changes between members that test them. The runs have a frozen core, and on our test molecules r²SCAN's 2p shifts of Al, Si, P and S were on average 6 to 7% larger than all-electron PySCF's, by up to 0.6 eV, and some metals' were off by as large a share or more. A small shift whose initial- and final-state parts nearly cancel can be off by a larger one. A member with unlike atoms of an element gives the sort that its note names. Unless the quantity names an element, that atom can be of another element from one member to the next, as the one that binds comes first. Outside metals each face has its own zero, its vacuum level, so a change of binding energy between faces includes that of their potentials, and spectra wouldn't show it as it stands. Members can differ in their site and coverage, and their own records have the known errors."], "members": [{"member": "0", "note": "2p3/2 of Ti in C6H18N3Ti, bonded to 3 N, and to 3 O of the surface; its sort is unchecked against measurements", "r²SCAN": 461.07, "HSE06": 461.13, "PBEsol": 460.73}, {"member": "1", "note": "2p3/2 of Ti in C4H12N2Ti, bonded to 2 N, and to 3 O of the surface; its sort is unchecked against measurements", "r²SCAN": 460.95, "HSE06": 460.97, "PBEsol": 460.64}], "agreement": {"margin": 0.1, "all methods": {"on_each_member's_sign": {"agree": 2, "disagree": 0}, "on_each_pair's_order": {"agree": 0, "disagree": 0, "too_close_to_tell": 1}}, "HSE06 against r²SCAN": {"on_each_member's_sign": {"agree": 2, "disagree": 0}, "on_each_pair's_order": {"agree": 1, "disagree": 0}, "mean_difference": 0.04, "mean_absolute_difference_as_percent_of_the_mean_size": 0.0, "mean_absolute_difference_in_changes_between_members_as_percent_of_their_mean_size": 33.3}, "PBEsol against r²SCAN": {"on_each_member's_sign": {"agree": 2, "disagree": 0}, "on_each_pair's_order": {"agree": 0, "disagree": 0, "too_close_to_tell": 1}, "mean_difference": -0.325, "mean_absolute_difference_as_percent_of_the_mean_size": 0.1, "mean_absolute_difference_in_changes_between_members_as_percent_of_their_mean_size": 25.0}}}, {"quantity": "N 1s binding energy from the clean face's vacuum level, in eV", "methods_and_checks": ["Plane-wave PAW DFT in VASP 6.6.1, as the difference of total energies with and without a core hole, corrected on a surface for the hole's periodic images. Each functional takes the same structure, which r²SCAN+rVV10 in our DFT code relaxed, mostly from a learned potential's proposal. Each element's binding energies are tied to one measured line, so the functionals' agreement on their size shows little, and it's their changes between members that test them. The runs have a frozen core, and on our test molecules r²SCAN's 2p shifts of Al, Si, P and S were on average 6 to 7% larger than all-electron PySCF's, by up to 0.6 eV, and some metals' were off by as large a share or more. A small shift whose initial- and final-state parts nearly cancel can be off by a larger one. A member with unlike atoms of an element gives the sort that its note names. Unless the quantity names an element, that atom can be of another element from one member to the next, as the one that binds comes first. Outside metals each face has its own zero, its vacuum level, so a change of binding energy between faces includes that of their potentials, and spectra wouldn't show it as it stands. Members can differ in their site and coverage, and their own records have the known errors."], "members": [{"member": "0", "note": "1s of N in C6H18N3Ti, bonded to 2 C and Ti; its sort is unchecked against measurements", "r²SCAN": 402.3, "HSE06": 402.33, "PBEsol": 402.47}, {"member": "1", "note": "1s of N in C4H12N2Ti, bonded to 2 C and Ti; its sort is unchecked against measurements", "r²SCAN": 402.32, "HSE06": 402.38, "PBEsol": 402.47}], "agreement": {"margin": 0.1, "all methods": {"on_each_member's_sign": {"agree": 2, "disagree": 0}, "on_each_pair's_order": {"agree": 0, "disagree": 0, "too_close_to_tell": 1}}, "HSE06 against r²SCAN": {"on_each_member's_sign": {"agree": 2, "disagree": 0}, "on_each_pair's_order": {"agree": 0, "disagree": 0, "too_close_to_tell": 1}, "mean_difference": 0.045, "mean_absolute_difference_as_percent_of_the_mean_size": 0.0, "mean_absolute_difference_in_changes_between_members_as_percent_of_their_mean_size": null}, "PBEsol against r²SCAN": {"on_each_member's_sign": {"agree": 2, "disagree": 0}, "on_each_pair's_order": {"agree": 0, "disagree": 0, "too_close_to_tell": 1}, "mean_difference": 0.16, "mean_absolute_difference_as_percent_of_the_mean_size": 0.0, "mean_absolute_difference_in_changes_between_members_as_percent_of_their_mean_size": null}}}, {"quantity": "C 1s binding energy from the clean face's vacuum level, in eV", "methods_and_checks": ["Plane-wave PAW DFT in VASP 6.6.1, as the difference of total energies with and without a core hole, corrected on a surface for the hole's periodic images. Each functional takes the same structure, which r²SCAN+rVV10 in our DFT code relaxed, mostly from a learned potential's proposal. Each element's binding energies are tied to one measured line, so the functionals' agreement on their size shows little, and it's their changes between members that test them. The runs have a frozen core, and on our test molecules r²SCAN's 2p shifts of Al, Si, P and S were on average 6 to 7% larger than all-electron PySCF's, by up to 0.6 eV, and some metals' were off by as large a share or more. A small shift whose initial- and final-state parts nearly cancel can be off by a larger one. A member with unlike atoms of an element gives the sort that its note names. Unless the quantity names an element, that atom can be of another element from one member to the next, as the one that binds comes first. Outside metals each face has its own zero, its vacuum level, so a change of binding energy between faces includes that of their potentials, and spectra wouldn't show it as it stands. Members can differ in their site and coverage, and their own records have the known errors."], "members": [{"member": "0", "note": "1s of C in C6H18N3Ti, bonded to 3 H and N; its sort is unchecked against measurements", "r²SCAN": 290.03, "HSE06": 290.05, "PBEsol": 290.0}, {"member": "1", "note": "1s of C in C4H12N2Ti, bonded to 3 H and N; its sort is unchecked against measurements", "r²SCAN": 289.99, "HSE06": 290.01, "PBEsol": 289.94}], "agreement": {"margin": 0.1, "all methods": {"on_each_member's_sign": {"agree": 2, "disagree": 0}, "on_each_pair's_order": {"agree": 0, "disagree": 0, "too_close_to_tell": 1}}, "HSE06 against r²SCAN": {"on_each_member's_sign": {"agree": 2, "disagree": 0}, "on_each_pair's_order": {"agree": 0, "disagree": 0, "too_close_to_tell": 1}, "mean_difference": 0.02, "mean_absolute_difference_as_percent_of_the_mean_size": 0.0, "mean_absolute_difference_in_changes_between_members_as_percent_of_their_mean_size": null}, "PBEsol against r²SCAN": {"on_each_member's_sign": {"agree": 2, "disagree": 0}, "on_each_pair's_order": {"agree": 0, "disagree": 0, "too_close_to_tell": 1}, "mean_difference": -0.04, "mean_absolute_difference_as_percent_of_the_mean_size": 0.0, "mean_absolute_difference_in_changes_between_members_as_percent_of_their_mean_size": null}}}, {"quantity": "shift from the substrate's own line, of a surface atom that the species has changed, in eV", "methods_and_checks": ["Plane-wave PAW DFT in VASP 6.6.1, as the difference of total energies with and without a core hole, corrected on a surface for the hole's periodic images. Each functional takes the same structure, which r²SCAN+rVV10 in our DFT code relaxed, mostly from a learned potential's proposal. Each element's binding energies are tied to one measured line, so the functionals' agreement on their size shows little, and it's their changes between members that test them. The runs have a frozen core, and on our test molecules r²SCAN's 2p shifts of Al, Si, P and S were on average 6 to 7% larger than all-electron PySCF's, by up to 0.6 eV, and some metals' were off by as large a share or more. A small shift whose initial- and final-state parts nearly cancel can be off by a larger one. A member with unlike atoms of an element gives the sort that its note names. Unless the quantity names an element, that atom can be of another element from one member to the next, as the one that binds comes first. Outside metals each face has its own zero, its vacuum level, so a change of binding energy between faces includes that of their potentials, and spectra wouldn't show it as it stands. Members can differ in their site and coverage, and their own records have the known errors."], "members": [{"member": "0", "note": "1s of surface O bonded to 2 Ta, and to Ti of the species; the mean of 1 at -0.19 and 1 at 0.14 in r²SCAN; its sort is unchecked against measurements", "r²SCAN": -0.02, "HSE06": -0.05, "PBEsol": -0.08}, {"member": "1", "note": "1s of surface O bonded to Ta, and to Ti of the species; its sort is unchecked against measurements", "r²SCAN": -0.78, "HSE06": -0.85, "PBEsol": -0.77}], "agreement": {"margin": 0.1, "all methods": {"on_each_member's_sign": {"agree": 1, "disagree": 0, "too_close_to_tell": 1}, "on_each_pair's_order": {"agree": 1, "disagree": 0}}, "HSE06 against r²SCAN": {"on_each_member's_sign": {"agree": 1, "disagree": 0, "too_close_to_tell": 1}, "on_each_pair's_order": {"agree": 1, "disagree": 0}, "mean_difference": -0.05, "mean_absolute_difference_as_percent_of_the_mean_size": 12.5, "mean_absolute_difference_in_changes_between_members_as_percent_of_their_mean_size": 5.3}, "PBEsol against r²SCAN": {"on_each_member's_sign": {"agree": 1, "disagree": 0, "too_close_to_tell": 1}, "on_each_pair's_order": {"agree": 1, "disagree": 0}, "mean_difference": -0.025, "mean_absolute_difference_as_percent_of_the_mean_size": 8.8, "mean_absolute_difference_in_changes_between_members_as_percent_of_their_mean_size": 9.2}}}]}